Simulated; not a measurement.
{"formula": "C12H6CdF2N2O4", "space_group": "C2/c", "property": "lattice thermal conductivity", "of": {"temperature_K": 300}, "method": {"name": "the phonons' Boltzmann equation by relaxation times, with three-phonon and isotope scattering, and wave-like tunnelling between branches, on forces from r²SCAN+rVV10", "program": "The DFT code and phono3py 4.13, with our own scripts for the force constants", "known_error": "In our tests near 300 K, some in PBEsol, crystals that were too anharmonic for this method or had imaginary modes came out at 0.3 to 4 times the measured value."}, "notes": ["Hydrogen's zero-point motion is large, and its effect on the force constants is left out.", "Wavevectors q are in the reciprocal axes of the conventional cell.", "The remaining notes are on the crystal's structure and ground state.", "The gap in r²SCAN+rVV10 is typically 20 to 30% too narrow, by our tests."], "caution": "Some of these results are doubtful; see the notes after them.", "structure": {"cell": {"a": 15.436, "b": 8.764, "c": 8.989, "beta": 114.13}, "sites": [["Cd", "4e", 0, 0.118, 0.25], ["C", "8f", 0.0718, 0.3129, 0.0118], ["C", "8f", 0.1343, 0.3864, 0.9611], ["C", "8f", 0.1412, 0.1213, 0.6558], ["C", "8f", 0.1915, 0.2829, 0.2677], ["C", "8f", 0.2278, 0.4103, 0.0649], ["C", "8f", 0.2428, 0.1427, 0.7759], ["O", "8f", 0.0831, 0.0817, 0.713], ["O", "8f", 0.1228, 0.1486, 0.508], ["N", "8f", 0.1009, 0.2614, 0.1644], ["H", "8f", -0.0008, 0.292, 0.9282], ["H", "8f", 0.2109, 0.2384, 0.3889], ["H", "8f", 0.2226, 0.0333, 0.9744], ["F", "8f", 0.1028, 0.4316, 0.8051]], "relaxed_in": "r²SCAN+rVV10", "starting_structure": "a measured one from the Crystallography Open Database"}, "values": {"conductivity_W_per_m_K": null}, "ground_state": {"method": "r²SCAN+rVV10", "program": "dft", "energy_above_hull_meV_per_atom": 282, "magnetic_order": "none"}, "notes_on_the_results": {"notes": ["The conductivity isn't settled, since the fitted force constants give imaginary phonons, among them one of 6i cm⁻¹ at q = (0, 1/5, 0) (in the Brillouin zone of C2/c), with 36% of its kinetic energy on C, 27% on Cd, 15% on O and 13% on F, which may be the fit's error or a real instability.", "With the imaginary modes simply left out, phono3py gives 1.2 W/(m K) at 300 K, as a mean over directions, with principal values from 0.65 to 1.5. That is by relaxation times and tunnelling, and without four-phonon scattering. It may be far off, and counts as no value. In our test in DFT, five real crystals with modes of up to 110i cm⁻¹ came out at 0.3 to 1.9 times their measured conductivities.", "Its harmonic spectrum, by frozen waves, leaves it unsettled whether any mode is imaginary. The lowest came out at 4i cm⁻¹ at q = (0, 0, 1/6).", "The remaining notes are on the crystal's structure and ground state.", "Its volume ends 6% smaller and its cell's b ends 7% shorter than in the measured structure from which it began."]}, "run_times": {"this_property": ["Drawing of randomly displaced supercells: 12 s on 4 vCPUs (Intel Xeon).", "r²SCAN+rVV10 single point, 74 runs: from 7 s (162 atoms, 2 k-points) to 34 s (270 atoms, 4 k-points) on 16 vCPUs (AMD EPYC), summing to 21 min.", "r²SCAN DFPT permittivity and Born charges with their ground state (54 atoms, 3×3×3 k-mesh, further k-points of its own for the field's response): 24 s on 16 vCPUs (AMD EPYC).", "phono3py, harmonic phonons, after a fit of force constants to given forces (54 atoms, 150 q-points): 20 min on 16 vCPUs (AMD EPYC).", "phono3py, phonon Boltzmann transport by relaxation times with three-phonon scattering, after a fit of force constants to given forces (54 atoms, 150 q-points): 36 min on 16 vCPUs (AMD EPYC).", "Together these used 21 vCPU-hours."]}}